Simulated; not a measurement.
{"formula": "Gd4RhIn", "space_group": "F-43m", "property": "electric field gradients and quadrupole couplings", "method": {"name": "r²SCAN", "program": "dft", "known_error": "In our tests on 74 crystals, none a known magnet or with a U, 83 quadrupole couplings lay typically 10% from the measured ones, but small ones can be far off, and in four salts with nearly degenerate d orbitals Fe's Mössbauer splittings were mostly 1.6 to 3 times too large."}, "notes": ["The gradients are for atoms at rest. Vzz is the tensor's principal value of largest size. A coupling is the size of eQVzz/h, for the isotope's tabulated quadrupole moment Q (Stone, IAEA, INDC(NDS)-0833, 2021). A site's number counts its element's sites in the structure's order.", "Spin–orbit coupling is left out, which can move the gradients at and beside Gd and In. In our tests it moved some heavy elements' by next to nothing, and Bi's in Bi₂Se₃ by over half.", "The gradient at Gd1, Gd2 and Gd3 is less sure than the known error says: in our tests on three metals, Gd's was 0.4 to 1.6 times the measured one.", "The remaining notes are on the crystal's structure and ground state.", "r²SCAN can choose the wrong magnetic order in a metal."], "caution": "The crystal's structure or ground state is in some doubt; see the notes after the results.", "values": {"sites": {"Gd1": {"Vzz_1e21_V_per_m2": -2.55, "asymmetry": 0.0, "isotope": "155Gd", "quadrupole_coupling_size_MHz": 78.3, "highest_NQR_line_MHz": 39.1}, "Gd2": {"Vzz_1e21_V_per_m2": 5.08, "asymmetry": 0.61, "isotope": "155Gd", "quadrupole_coupling_size_MHz": 156, "highest_NQR_line_MHz": 82.8}, "Gd3": {"Vzz_1e21_V_per_m2": -9.13, "asymmetry": 0.43, "isotope": "155Gd", "quadrupole_coupling_size_MHz": 281, "highest_NQR_line_MHz": 145}, "Rh": {"Vzz_1e21_V_per_m2": 10.7, "asymmetry": 0.24}, "In": {"Vzz_1e21_V_per_m2": 9.37, "asymmetry": 0.0, "Vzz_axis": "along ⟨111⟩", "isotope": "115In", "quadrupole_coupling_size_MHz": 175, "highest_NQR_line_MHz": 29.2}}}, "structure": {"cell": {"a": 13.763}, "sites": [["Gd", "16e", 0.0989, 0.0989, 0.0989], ["Gd", "24f", 0.3117, 0, 0], ["Gd", "24g", 0.5589, 0.25, 0.25], ["Rh", "16e", 0.8918, 0.8918, 0.8918], ["In", "16e", 0.3319, 0.3319, 0.3319]], "relaxed_in": "r²SCAN", "starting_structure": "a calculated one from the Open Quantum Materials Database"}, "ground_state": {"method": "r²SCAN", "program": "dft", "energy_above_hull_meV_per_atom": 0, "magnetic_order": "ferrimagnetic"}, "notes_on_the_results": {"notes": ["Among the atoms of In, Vzz lies along 4 different directions.", "By Löwdin's projections, In's p orbital along the axis of Vzz holds 0.71 electrons, and the two across it 0.86 each on average. These counts move charge from anions to cations, so they compare only between sites with like neighbours, and to about 0.03 electron. In our tests an imbalance of under 0.2 electron followed the gradient poorly.", "At Gd1, Gd2, Gd3 and Rh, a coarser mesh of k-points may change the gradient by up to a quarter, or by 0.04 × 10²¹ V/m² where it is small.", "The gradients are those of the magnetic state, whose order, uneven filling of the orbitals or slight distortion can give a site a gradient or an asymmetry that the structure's symmetry forbids. Where it makes a site's atoms differ, the largest is given. Vzz runs from +8.49 to +9.37 at In, from −2.55 to −2.38 at Gd1, from −3.15 to +5.08 at Gd2, from −9.13 to −7.80 at Gd3 and from +9.4 to +10.7 at Rh. An NQR line leaves out the hyperfine field of that order, which would split it.", "The remaining notes are on the crystal's structure and ground state.", "In its magnetic order, a distortion shifts atoms by up to 0.03 Å, which is averaged out in the structure that is given."]}, "run_times": {"this_property": ["r²SCAN single point with electric field gradients, 2 runs (24 atoms, spin-polarised): 4.3 min (5×5×5 k-mesh) and 11 min (7×7×7 k-mesh) on 16 vCPUs (AMD EPYC).", "r²SCAN single point (24 atoms, 6×6×6 k-mesh, spin-polarised): 6.7 min on 16 vCPUs (AMD EPYC).", "Together these used 5.8 vCPU-hours."]}}